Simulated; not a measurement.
{"formula": "Nb2C", "space_group": "Pbcn", "property": "surface energy and work function", "of": {"face": "(0 0 1)", "termination": "Nb, with C at 0.94 Å beneath it as cut"}, "method": {"name": "r²SCAN on a slab", "program": "dft", "known_error": "In our r²SCAN tests, work functions were 0.2 eV too low on average and up to 0.7 (37 faces of 16 crystals), and five elements' mean surface energies within 21% of measurement; compounds' are untested."}, "notes": ["The surface stress is rough: in our test on one face of a metal, it went from 0.8 to 1.9 N/m with the mesh and the thickness.", "The cut breaks 51.6 Nb–Nb (3.00 to 3.16 Å) and 12.9 Nb–C (2.18 Å) bonds per nm², for the two new faces together.", "The slab is bare and stoichiometric. A learned potential (PET-OMat) chose its cut and starting positions, from which r²SCAN relaxed it. A reconstruction may have been missed, and no other thickness was tried."], "caution": "The crystal's structure or ground state is in some doubt; see the notes after the results.", "values": {"surface_energy_J_per_m2": 3.32, "work_function_eV": 3.33, "tensile_surface_stress_averaged_over_directions_N_per_m": 2.3, "outer_atoms_move_out_from_slab_middle_A": {"Nb": -0.33}}, "structure": {"cell": {"a": 4.961, "b": 6.255, "c": 5.429}, "sites": [["Nb", "8d", 0.2466, 0.1211, 0.0772], ["C", "4c", 0, 0.3778, 0.25]], "relaxed_in": "r²SCAN", "starting_structure": "a calculated one from the Alexandria database", "slab": {"atoms": 24, "thickness_A": 10.9, "surface_cell": {"a": 4.96, "b": 6.26, "gamma": 90.0}}}, "ground_state": {"method": "r²SCAN", "program": "dft", "energy_above_hull_meV_per_atom": 17, "magnetic_order": "none"}, "notes_on_the_results": {"notes": ["The remaining notes are on the crystal's structure and ground state.", "The crystal lies 17 meV per atom above another structure of this formula, one from the Materials Project in space group Pnma."]}, "run_times": {"this_property": ["The learned potential PET-OMat, first guess at the structure, which DFT may not use (12 atoms): 7 s on 4 vCPUs (AMD EPYC).", "The learned potential PET-OMat, screening and relaxations of candidate slabs, 3 runs (at most 112 atoms): from 32 s (1 face) to 3.1 min (14 faces) on 16 vCPUs (AMD EPYC), summing to 4.4 min.", "r²SCAN relaxation in a fixed cell, 3 runs (cell with vacuum): from 15 s (24 atoms, 56 k-points, 6 steps) to 42 s (48 atoms, 25 k-points, 7 steps) on 16 vCPUs, summing to 86 s.", "r²SCAN single point, 6 runs: from 9 s (12 atoms, 1,188 k-points) to 75 s (48 atoms, 56 k-points, cell with vacuum) on 16 vCPUs, summing to 2.5 min.", "Together these used 2.2 vCPU-hours.", "These runs were for 3 cuts of its faces together."]}}